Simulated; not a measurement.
{"formula": "YZr4O9", "space_group": "P1", "property": "phonon spectrum", "method": {"name": "harmonic phonons by finite displacements in r²SCAN", "program": "The DFT code for the forces and phonopy 4.13 for the dynamical matrices, with our own scripts for the force constants, their interpolation and the sums", "known_error": "In our tests of r²SCAN on magnetic insulators, mostly with a U, the highest optical frequency at Γ, without any longitudinal shift, was typically 1% from the measured one and at worst 35% (17 crystals), and the entropy, which lacks the spins' part, up to 22% too low (4). Those tests had phonopy's usual interpolation, and not this one, which hasn't been tested against measurement. It's least sure for the softest sound waves, which it can make too stiff or too soft, and so for the displacements, above all in layers, chains or molecules."}, "notes": ["The force constants are from frozen waves at 8 distinct wavevectors, on a superlattice that is at least 10 Å across.", "The LO–TO splitting is from Born charges and ε∞ found by perturbation theory with PBEsol+U, on the crystal as relaxed in PBEsol+U, with a U of 3.5 eV on Zr, so the longitudinal modes and the highest frequency are less sure than the rest.", "The optical frequencies at Γ are without the shift of the longitudinal modes.", "The sums over the modes are given whether or not the crystal survives to each temperature, and leave out anharmonicity, thermal expansion and the spins' part.", "An instability between the calculated wavevectors could be missed, as could a weak one to a uniform strain.", "The Debye temperature is that of a Debye spectrum with the same mean frequency, and can lie far from the usual one, which rests on the sound waves.", "Wavevectors q are in the reciprocal axes of the conventional cell.", "The remaining notes are on the crystal's structure and ground state.", "r²SCAN can choose the wrong magnetic order, or give one to a crystal that really has none."], "caution": "The crystal's structure or ground state is in some doubt; see the notes after the results.", "structure": {"cell": {"a": 5.193, "b": 6.144, "c": 6.252, "alpha": 80.55, "beta": 69.04, "gamma": 67.4}, "sites": [["Y", "1a", 0, 0, 0], ["Zr", "1a", 0.2536, 0.4237, 0.2126], ["Zr", "1a", 0.3607, 0.8475, 0.4292], ["Zr", "1a", 0.6423, 0.2449, 0.5503], ["Zr", "1a", 0.7587, 0.6566, 0.7957], ["O", "1a", 0.0544, 0.1662, 0.2788], ["O", "1a", 0.2235, 0.4902, 0.548], ["O", "1a", 0.3895, 0.7348, 0.1248], ["O", "1a", 0.4248, 0.9717, 0.7242], ["O", "1a", 0.5731, 0.0855, 0.2925], ["O", "1a", 0.6477, 0.3435, 0.8847], ["O", "1a", 0.7289, 0.5792, 0.4826], ["O", "1a", 0.9488, 0.935, 0.6652], ["O", "1a", 0.9968, 0.6279, 0.0086]], "relaxed_in": "r²SCAN", "starting_structure": "a calculated one from the Materials Project"}, "values": {"has_imaginary_modes": false, "highest_frequency_cm-1": 691, "optical_frequencies_at_gamma_cm-1": [96, 130, 146, 157, 170, 201, 203, 218, 222, 232, 254, 262, 271, 281, 290, 291, 303, 328, 332, 338, 350, 376, 383, 407, 416, 421, 434, 457, 468, 475, 498, 514, 533, 552, 570, 597, 630, 640, 662], "highest_longitudinal_frequency_at_gamma_cm-1": 691, "frequencies_at_zone_boundary_cm-1": {"q = (0, 0, 1/2)": [78, 97, 101, 111, 144, 156, 163, 170, 183, 188, 191, 216, 228, 239, 266, 273, 290, 293, 294, 305, 317, 327, 347, 369, 375, 395, 406, 424, 436, 457, 462, 479, 494, 500, 526, 553, 559, 598, 618, 628, 656, 671], "q = (0, 1/2, 0)": [78, 97, 101, 108, 124, 134, 160, 169, 180, 191, 200, 220, 237, 251, 267, 272, 278, 295, 298, 303, 324, 332, 345, 355, 363, 393, 411, 424, 434, 450, 472, 484, 501, 510, 539, 551, 561, 570, 600, 627, 657, 666], "q = (1/2, 1/2, 1/2)": [82, 94, 130, 134, 141, 143, 156, 159, 172, 180, 203, 228, 245, 252, 272, 276, 285, 303, 319, 320, 338, 343, 370, 376, 390, 411, 422, 436, 443, 452, 468, 475, 480, 502, 525, 530, 549, 570, 585, 616, 654, 680], "q = (1/2, 1/2, 0)": [84, 108, 112, 132, 135, 140, 151, 167, 194, 204, 215, 227, 240, 260, 261, 279, 290, 307, 309, 335, 342, 347, 364, 382, 384, 398, 412, 425, 438, 457, 462, 476, 480, 510, 519, 539, 543, 566, 578, 636, 656, 669], "q = (1/2, 0, 1/2)": [89, 112, 122, 135, 140, 141, 153, 163, 192, 207, 209, 221, 232, 246, 255, 277, 279, 294, 304, 317, 351, 359, 371, 376, 380, 397, 427, 432, 445, 456, 464, 485, 492, 501, 513, 528, 550, 573, 596, 608, 650, 667], "q = (1/2, 0, 0)": [93, 100, 116, 122, 137, 151, 156, 175, 200, 210, 214, 226, 235, 238, 249, 275, 283, 311, 323, 328, 334, 346, 353, 374, 390, 401, 414, 420, 437, 458, 473, 480, 496, 501, 512, 546, 555, 566, 586, 603, 655, 678], "q = (0, 1/2, 1/2)": [95, 105, 107, 124, 139, 142, 154, 164, 168, 176, 204, 223, 226, 251, 253, 275, 281, 298, 299, 306, 314, 335, 346, 366, 377, 382, 405, 413, 431, 439, 476, 482, 496, 501, 537, 549, 558, 590, 618, 624, 660, 673]}, "dispersion_cm-1": {"(ζ, 0, 0)": {"ζ = 0": [0, 0, 0, 97, 130, 153, 158, 170, 203, 206, 220, 229, 233, 256, 264, 272, 281, 290, 302, 309, 330, 338, 338, 363, 382, 386, 407, 417, 433, 456, 462, 474, 496, 513, 533, 551, 569, 589, 620, 631, 650, 688], "ζ = 1/4*": [65, 68, 100, 128, 134, 147, 160, 172, 189, 205, 217, 224, 238, 249, 262, 273, 284, 294, 309, 320, 332, 341, 356, 372, 379, 395, 402, 417, 436, 458, 463, 480, 500, 512, 523, 539, 565, 584, 601, 613, 655, 682], "ζ = 1/2": [93, 100, 116, 122, 137, 151, 156, 175, 200, 210, 214, 226, 235, 238, 249, 275, 283, 311, 323, 328, 334, 346, 353, 374, 390, 401, 414, 420, 437, 458, 473, 480, 496, 501, 512, 546, 555, 566, 586, 603, 655, 678]}, "(0, ζ, 0)": {"ζ = 0": [0, 0, 0, 97, 131, 147, 158, 170, 201, 204, 218, 223, 245, 260, 265, 272, 283, 291, 296, 309, 332, 337, 339, 358, 378, 405, 413, 417, 434, 454, 468, 473, 497, 513, 532, 551, 569, 594, 619, 630, 641, 669], "ζ = 1/4*": [47, 59, 92, 107, 130, 139, 152, 166, 177, 196, 219, 225, 245, 257, 261, 269, 286, 291, 297, 306, 328, 336, 340, 359, 373, 397, 412, 418, 433, 458, 464, 482, 495, 513, 533, 552, 570, 582, 609, 627, 650, 667], "ζ = 1/2": [78, 97, 101, 108, 124, 134, 160, 169, 180, 191, 200, 220, 237, 251, 267, 272, 278, 295, 298, 303, 324, 332, 345, 355, 363, 393, 411, 424, 434, 450, 472, 484, 501, 510, 539, 551, 561, 570, 600, 627, 657, 666]}, "(0, 0, ζ)": {"ζ = 0": [0, 0, 0, 97, 130, 154, 157, 171, 202, 206, 219, 228, 233, 255, 265, 272, 287, 290, 299, 315, 331, 335, 344, 351, 378, 400, 410, 417, 431, 452, 468, 473, 494, 509, 526, 549, 569, 596, 627, 640, 653, 665], "ζ = 1/4*": [48, 57, 101, 107, 127, 147, 163, 164, 182, 199, 210, 225, 238, 248, 262, 274, 286, 293, 301, 309, 324, 332, 343, 363, 382, 394, 408, 413, 436, 453, 467, 479, 494, 507, 521, 553, 565, 599, 619, 632, 656, 667], "ζ = 1/2": [78, 97, 101, 111, 144, 156, 163, 170, 183, 188, 191, 216, 228, 239, 266, 273, 290, 293, 294, 305, 317, 327, 347, 369, 375, 395, 406, 424, 436, 457, 462, 479, 494, 500, 526, 553, 559, 598, 618, 628, 656, 671]}}, "density_of_states": {"bin_width_cm-1": 40, "percent_of_modes": [0, 1, 6, 9, 7, 7, 8, 9, 7, 7, 7, 7, 7, 5, 5, 3, 5, 0]}, "mean_frequency_cm-1": 349, "mean_frequency_by_element_cm-1": {"Y": 194, "Zr": 214, "O": 425}, "debye_temperature_of_the_mean_frequency_K": 669, "widest_gap_cm-1": 0, "zero_point_energy_meV_per_atom": 64.8, "vibrational_free_energy_meV_per_atom": {"50 K": 65, "100 K": 64, "200 K": 56, "298 K": 40, "600 K": -44, "1000 K": -211}, "vibrational_entropy_J_per_K_mol_atoms": {"50 K": 0.9, "100 K": 3.9, "200 K": 11.6, "298 K": 18.6, "600 K": 33.7, "1000 K": 45.9}, "isochoric_heat_capacity_J_per_K_mol_atoms": {"50 K": 2.2, "100 K": 7.2, "200 K": 15.3, "298 K": 19.4, "600 K": 23.3, "1000 K": 24.3}, "isochoric_specific_heat_at_298_K_J_per_g_K": 0.454, "mean_on_site_force_constant_N_per_m": {"Y": 236, "Zr": 311, "O": 189}, "rms_displacement_along_one_axis_at_298_K_Å": {"Y": 0.064, "Zr": 0.062, "O": 0.076}, "rms_displacement_along_one_axis_at_0_K_Å": {"Y": 0.034, "Zr": 0.033, "O": 0.054}, "rms_displacement_by_axis_at_298_K_Å": {"Y": {"a": 0.062, "b": 0.07, "c": 0.059}, "Zr": {"a": 0.061, "b": 0.061, "c": 0.06}, "O": {"a": 0.075, "b": 0.078, "c": 0.073}}}, "ground_state": {"method": "r²SCAN", "program": "dft", "energy_above_hull_meV_per_atom": 83, "magnetic_order": "ferromagnetic", "kind_of_order_is_decided_in_this_method": false}, "notes_on_the_results": {"notes": ["For the interpolation, each force constant, apart from the dipoles' part, which is summed by Ewald's method, is shared among its pair's periodic images, with weights that fall as the seventh power of their distance, and the shares are then adjusted to meet Born and Huang's conditions of rotational invariance and zero stress. That leaves the modes at the superlattice's own wavevectors as they were calculated.", "The zone's boundary is listed only where a wave doubles the cell. The softest mode there has 62% of its kinetic energy on Zr, 20% on Y and 19% on O. Zr moves furthest.", "The spectrum has no gap wider than 6 cm⁻¹.", "The forces are those of its calculated ferromagnetic order at 0 K.", "The dispersion's lines are in the reciprocal axes of the conventional cell, and run from Γ up to the wave that doubles the primitive cell. A point with * is interpolated, which is least sure for the lowest branches, and can make a real mode imaginary, or an imaginary one real. At ζ = 0 the longitudinal modes have their shift for that direction.", "The remaining notes are on the crystal's structure and ground state.", "The magnetic order is undecided, since the lowest states are too close to rank with confidence.", "The gap depends on the order: in r²SCAN and on the same k-points, another state, with opposed spins and no net moment, has a gap that is 0.12 eV wider.", "In r²SCAN, a gap as narrow as this crystal's is often half the real one, or less."]}, "run_times": {"this_property": ["r²SCAN single point, 379 runs (spin-polarised): from 34 s (14 atoms, 384 k-points) to 2.4 min (28 atoms, 192 k-points) on 16 vCPUs (AMD EPYC), summing to 10 h.", "PBEsol+U single point, 3 runs (14 atoms, spin-polarised): from 6 s (36 k-points, light settings) to 16 s (75 k-points) on 4 vCPUs, summing to 29 s.", "PBEsol+U single point (14 atoms, 252 k-points, spin-polarised): 16 s on 16 vCPUs (AMD EPYC).", "PBEsol+U relaxation (14 atoms, 120 k-points, spin-polarised, 10 steps): 6 s on one H100 GPU.", "PBEsol+U search for the lowest filling of the orbitals (14 atoms, 18 k-points, spin-polarised, light settings): 15 s on 4 vCPUs (Intel Xeon 6975P-C).", "PBEsol+U single point with band energies (14 atoms, 252 k-points, bands at 230 k-points, spin-polarised): 4 s on one H100 GPU.", "PBEsol+U single point with band energies (14 atoms, 252 k-points, bands at 60 k-points, spin-polarised): 25 s on 16 vCPUs (AMD EPYC).", "PBEsol+U single point with band energies (14 atoms, 252 k-points, bands at 30 k-points, spin-polarised): 78 s on 4 vCPUs (Intel Xeon 6975P-C).", "PBEsol+U DFPT permittivity and Born charges with their ground state (14 atoms, 100 k-points, 144-point k-mesh for the field's response in a reduced basis, 640-point k-mesh for the sum of the electric susceptibility, spin-polarised): 4.1 min on 16 vCPUs (AMD EPYC).", "phonopy, phonon spectrum and thermal properties from given force constants (14 atoms): 6 s on 4 vCPUs (AMD EPYC).", "phonopy, phonon spectrum and thermal properties from given force constants (14 atoms): 54 s on 1 vCPU (Intel Xeon).", "phonopy, phonon density of states from given force constants (14 atoms): 22 s on 1 vCPU (Intel Xeon).", "phonopy, phonon dispersion from given force constants (14 atoms): 1 s on 1 vCPU (Intel Xeon).", "Together these used 164 vCPU-hours and 10 s of an H100."]}}